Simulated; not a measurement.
{"material": "amorphous SiO₂/largely crystalline HfO₂ with an oxide layer of Sn, at 10.9×10¹⁴ cations/cm²", "family": "thinner and thicker dipole layers between amorphous silica and largely crystalline hafnia", "design": {"dopant": "Sn", "codopant": null, "share": 50, "cations": 12}, "added_cations_1e14_per_cm2": {"Sn": 10.88}, "method": "Learned potentials made this structure. NEP89 quenched the two films, and PET-MAD relaxed them, and then, with every mass set to 25 u, melted the middle of the stack at 5000 K, held it at 3200 K for 4.5 ps, cooled it to 1400 K in 9 ps and then to 100 K, and relaxed it. r²SCAN at 500 eV (PAW, Γ point, dipole correction) then relaxed it for up to 12 steps, towards 0.12 eV/Å. Atoms tagged 0 stayed where the potentials put them, and those tagged 2 moved as one body. The undoped stacks' and crystalline oxides' values were calculated beforehand in the DFT code, with the same PAW files. A threshold shift is the vacuum step of a blank, which is the same stack with a layer of HfO₂, less this stack's. The blank's layer has as many cations as this one. What HSE06 adds to the blank is taken from a blank with eight. No cell was tested for whether bonds still join the silica to the hafnia.", "check_against_measurements": "At this dose the method failed its check. With La, Al and Y, mean shifts from the blank were 0.37 V off, where predicting no shift gives 0.29, though the three came out in the measured order. From the stack with no layer, which wasn't the check's zero, they were 0.20 V off. The measured values were interpolated or scaled from other doses, and the other elements and quantities are unchecked at this one. No measured shift was compared for Sn.", "limits": "There is no silicon channel, gate metal or fixed charge, and the layer was put at the interface by hand. The potentials have no explicit long-range electrostatics. PET-MAD's energies favour large dipoles more than r²SCAN's do, so it probably exaggerates differences between layers. The slab's free faces can set its gap. The melt's height is fixed by an assumed volume for each oxide, which the added thickness mostly repeats.", "note": "This is one small glass. Its step scatters from glass to glass by 0.6 to 1.2 V, depending on the layer, so only the mean of many is a prediction. A state's shares are as the DFT code divides it among the atoms, and another division would give other shares.", "zero_of_the_shifts": "The blank only adds HfO₂ to HfO₂, which should shift nothing, yet its vacuum step lies 0.41 ± 0.05 V from that of the stack with no layer, for an unknown cause. So the zero of these shifts is unsure by about that much, and those from the blank were mostly more negative than the measured ones.", "threshold_shift_of_all_cells_V": {"mean": 0.073, "standard_error": 0.07, "cells": 122, "mean_from_the_stack_with_no_layer": 0.473}, "r2SCAN": {"vacuum_step_hafnia_less_silica_eV": -0.914, "slab_gap_eV": 1.996, "highest_filled_state_shares": {"Si": 0.0, "O": 0.95, "Hf": 0.05, "Sn": 0.0}, "lowest_empty_state_shares": {"Si": 0.03, "O": 0.59, "Hf": 0.02, "Sn": 0.35}, "threshold_shift_V": -1.057, "largest_force_left_eV_per_angstrom": 0.11, "dopants": {"Sn": {"effective_coordination_number": 4.91, "oxygen_bond_angstrom": 2.021, "share_of_its_oxygens_on_Si": 0.53, "share_of_its_oxygens_on_Hf": 0.38}}, "Si_O_Si_bridges": 36, "oxygens_on_one_Si": 24, "O_O_bonds": 0}, "structure_from_the_learned_potentials": {"cell_angstrom": [10.5, 10.5, 30.0], "elements": "Si O Si O O Si Si O Si O O O O Si O Si O O O O Si O Si O O Si Si Si O O O O Si O O Si O O O Si O O O Si O Si O O O O O O O Si Si O O O O O O O Si Si Si O Si O O Si O O O Hf O O O Hf Hf O Hf O O O O O O O O O O Hf O O O Hf O O O Hf O O O O O Hf O O O Hf O Hf O Hf Hf O Hf O O O O O Hf Hf O Hf Hf O O O Hf O Hf Hf O O Hf O O O Hf O Hf Hf Sn O O O O O Sn O O Sn O O O O O Sn O O Sn O O Sn O O O Sn Sn Sn O Sn O O Sn Sn O O", "tags": "000011000110111111111010000111101010110101001101010011001110000000001100122111212212122122211111112122112221221221221211122211112212211221222111111111111111111111111111111111111111", "positions_angstrom": [[4.75, 7.036, 8.365], [2.42, 5.132, 5.619], [0.911, 1.338, 5.884], [9.968, 1.146, 5.115], [2.291, 8.863, 16.806], [7.284, 5.544, 9.051], [4.015, 5.354, 5.996], [6.361, 6.863, 8.575], [9.177, 10.267, 5.548], [10.198, 7.823, 9.613], [7.719, 9.623, 15.643], [8.077, 5.046, 7.717], [1.655, 1.008, 10.727], [4.963, 10.089, 10.648], [6.656, 4.169, 9.658], [1.881, 8.799, 15.239], [1.503, 6.26, 8.747], [6.826, 7.557, 17.329], [4.71, 0.493, 9.314], [1.889, 9.053, 9.198], [1.733, 4.675, 9.141], [4.184, 5.686, 7.605], [3.743, 5.91, 10.799], [8.884, 2.545, 7.829], [4.571, 6.675, 5.208], [6.017, 2.934, 5.971], [1.333, 4.062, 6.212], [5.803, 2.488, 13.306], [2.708, 6.615, 11.801], [6.178, 2.729, 11.778], [5.902, 8.83, 10.279], [9.097, 10.41, 7.188], [0.293, 3.13, 14.311], [2.568, 8.235, 5.227], [3.419, 9.733, 11.287], [8.727, 3.839, 6.856], [8.734, 8.71, 11.664], [6.95, 1.526, 9.522], [7.56, 3.459, 5.767], [10.159, 8.069, 11.234], [10.188, 4.301, 6.219], [6.818, 1.657, 14.342], [1.618, 2.688, 5.378], [0.97, 7.788, 8.58], [0.632, 3.98, 10.076], [10.001, 7.418, 16.188], [4.386, 8.223, 7.304], [0.849, 9.124, 11.605], [6.209, 0.022, 7.223], [9.772, 0.839, 9.626], [0.701, 8.116, 7.046], [10.209, 9.089, 5.027], [10.373, 6.736, 12.175], [1.858, 9.922, 10.603], [6.171, 10.5, 5.593], [0.667, 1.459, 7.483], [8.004, 6.233, 10.346], [5.563, 0.101, 12.071], [4.025, 7.121, 9.773], [5.818, 1.536, 5.132], [7.659, 10.104, 5.018], [1.819, 3.884, 7.734], [4.148, 8.184, 5.682], [5.887, 1.155, 8.333], [1.2, 8.951, 5.741], [4.926, 4.071, 5.579], [9.696, 1.158, 8.073], [5.078, 9.391, 5.092], [9.314, 3.236, 14.966], [7.183, 2.844, 10.478], [1.77, 10.483, 5.753], [5.759, 2.565, 7.542], [1.84, 6.153, 19.36], [4.272, 2.545, 24.558], [0.272, 9.549, 22.97], [1.437, 4.418, 21.278], [4.518, 1.402, 16.31], [5.429, 9.482, 20.743], [6.938, 7.795, 23.455], [1.841, 0.859, 17.719], [4.274, 6.044, 24.557], [3.129, 0.796, 24.98], [3.926, 9.723, 19.118], [5.571, 7.793, 24.928], [0.895, 4.708, 14.428], [0.274, 6.047, 22.97], [5.522, 9.548, 22.972], [2.727, 4.045, 17.148], [0.319, 4.295, 24.925], [8.048, 2.545, 23.166], [8.05, 6.045, 23.165], [8.094, 4.311, 19.715], [9.319, 8.002, 20.585], [6.817, 6.096, 19.338], [4.123, 4.256, 21.219], [5.381, 6.004, 20.87], [7.024, 9.539, 19.355], [5.177, 9.491, 14.779], [8.378, 4.295, 24.978], [2.811, 4.261, 19.655], [5.519, 2.546, 22.971], [3.13, 7.796, 24.979], [0.22, 8.861, 15.522], [9.321, 5.909, 19.176], [0.269, 2.544, 22.967], [9.523, 2.544, 24.554], [3.127, 4.296, 24.982], [4.25, 0.757, 21.117], [5.569, 4.294, 24.927], [9.526, 9.544, 24.558], [0.639, 6.358, 16.578], [9.523, 6.044, 24.555], [0.322, 0.796, 24.927], [8.005, 0.963, 19.64], [1.687, 4.295, 23.454], [2.8, 9.546, 23.168], [5.703, 5.884, 17.506], [5.522, 6.045, 22.97], [6.544, 7.261, 13.2], [9.376, 0.847, 21.168], [9.24, 2.66, 19.268], [8.38, 0.797, 24.982], [4.274, 9.545, 24.556], [6.937, 0.795, 23.456], [6.727, 4.36, 21.307], [0.07, 9.56, 20.869], [0.214, 6.139, 20.755], [3.996, 2.506, 19.213], [2.797, 2.546, 23.169], [2.801, 6.044, 23.168], [5.313, 2.536, 20.86], [5.57, 0.797, 24.929], [1.686, 0.794, 23.453], [2.942, 7.856, 18.768], [1.247, 7.84, 21.402], [8.049, 9.546, 23.174], [1.688, 7.795, 23.454], [1.46, 0.676, 21.174], [8.38, 7.792, 24.981], [0.321, 7.796, 24.926], [6.936, 4.295, 23.454], [9.452, 4.351, 21.172], [0.442, 9.847, 17.572], [0.055, 2.602, 20.854], [1.435, 6.049, 13.094], [3.129, 4.64, 10.025], [1.539, 2.643, 19.517], [0.373, 2.673, 12.79], [6.513, 7.778, 21.372], [6.115, 3.934, 14.116], [2.406, 5.662, 15.989], [4.551, 5.265, 19.033], [7.394, 1.511, 16.996], [2.831, 0.89, 19.642], [5.106, 5.602, 11.641], [3.695, 6.721, 17.15], [9.653, 10.398, 18.906], [6.702, 0.757, 21.273], [2.109, 7.337, 14.559], [0.025, 2.248, 10.867], [2.366, 9.996, 14.284], [1.309, 9.09, 19.18], [7.05, 7.858, 15.208], [1.259, 2.219, 15.258], [4.22, 7.629, 20.327], [2.757, 2.154, 16.519], [4.282, 1.945, 13.546], [7.035, 4.436, 17.09], [3.367, 5.194, 14.208], [7.122, 7.692, 11.302], [6.193, 0.368, 15.872], [4.065, 10.458, 13.389], [5.712, 6.358, 15.418], [8.092, 7.729, 19.012], [9.551, 8.181, 17.561], [8.661, 2.947, 11.052], [5.224, 5.674, 13.62], [7.563, 3.091, 15.763], [6.77, 2.615, 19.486], [8.827, 6.908, 15.237]]}, "structure_after_r2SCAN": {"cell_angstrom": [10.5, 10.5, 30.0], "elements": "Si O Si O O Si Si O Si O O O O Si O Si O O O O Si O Si O O Si Si Si O O O O Si O O Si O O O Si O O O Si O Si O O O O O O O Si Si O O O O O O O Si Si Si O Si O O Si O O O Hf O O O Hf Hf O Hf O O O O O O O O O O Hf O O O Hf O O O Hf O O O O O Hf O O O Hf O Hf O Hf Hf O Hf O O O O O Hf Hf O Hf Hf O O O Hf O Hf Hf O O Hf O O O Hf O Hf Hf Sn O O O O O Sn O O Sn O O O O O Sn O O Sn O O Sn O O O Sn Sn Sn O Sn O O Sn Sn O O", "tags": "000011000110111111111010000111101010110101001101010011001110000000001100122111212212122122211111112122112221221221221211122211112212211221222111111111111111111111111111111111111111", "positions_angstrom": [[4.75, 7.036, 8.365], [2.42, 5.132, 5.619], [0.911, 1.338, 5.884], [9.968, 1.146, 5.115], [1.891, 9.231, 16.495], [7.276, 5.54, 9.045], [4.015, 5.354, 5.996], [6.361, 6.863, 8.575], [9.177, 10.267, 5.548], [10.143, 7.852, 9.534], [7.488, 9.961, 15.365], [8.077, 5.046, 7.717], [1.614, 1.072, 10.738], [4.871, 10.15, 10.573], [6.611, 4.176, 9.612], [1.538, 9.095, 14.918], [1.486, 6.264, 8.746], [6.397, 7.986, 17.005], [4.636, 0.588, 9.263], [1.852, 9.08, 9.174], [1.676, 4.673, 9.121], [4.184, 5.686, 7.605], [3.637, 5.88, 10.719], [8.884, 2.545, 7.829], [4.571, 6.675, 5.208], [6.017, 2.934, 5.971], [1.333, 4.062, 6.212], [5.674, 2.713, 13.243], [2.546, 6.627, 11.626], [6.166, 2.792, 11.743], [5.823, 8.937, 10.101], [9.097, 10.41, 7.188], [0.179, 3.3, 14.292], [2.568, 8.235, 5.227], [3.337, 9.779, 11.208], [8.727, 3.839, 6.856], [8.614, 8.839, 11.502], [6.935, 1.515, 9.53], [7.56, 3.459, 5.767], [10.039, 8.163, 11.134], [10.188, 4.301, 6.219], [6.642, 1.931, 14.347], [1.618, 2.688, 5.378], [0.97, 7.788, 8.58], [0.55, 4.016, 10.045], [9.612, 7.801, 15.849], [4.386, 8.223, 7.304], [0.739, 9.193, 11.529], [6.209, 0.022, 7.223], [9.762, 0.846, 9.63], [0.701, 8.116, 7.046], [10.209, 9.089, 5.027], [10.192, 6.847, 12.087], [1.781, 9.979, 10.557], [6.171, 10.5, 5.593], [0.667, 1.459, 7.483], [7.935, 6.244, 10.369], [5.462, 0.132, 12.007], [4.016, 7.116, 9.761], [5.818, 1.536, 5.132], [7.659, 10.104, 5.018], [1.819, 3.884, 7.734], [4.148, 8.184, 5.682], [5.887, 1.155, 8.333], [1.2, 8.951, 5.741], [4.926, 4.071, 5.579], [9.696, 1.158, 8.073], [5.078, 9.391, 5.092], [9.218, 3.261, 15.042], [7.146, 2.866, 10.444], [1.77, 10.483, 5.753], [5.759, 2.565, 7.542], [1.398, 6.567, 18.99], [3.77, 2.992, 24.188], [-0.23, 9.995, 22.6], [0.936, 4.885, 20.907], [4.306, 1.666, 16.063], [4.994, 9.93, 20.398], [6.436, 8.241, 23.085], [1.478, 1.196, 17.504], [3.773, 6.49, 24.187], [2.627, 1.242, 24.61], [3.485, 10.14, 18.855], [5.069, 8.24, 24.557], [0.588, 4.936, 14.334], [-0.228, 6.494, 22.599], [5.021, 9.994, 22.601], [2.308, 4.478, 16.991], [-0.183, 4.741, 24.554], [7.546, 2.991, 22.796], [7.549, 6.492, 22.794], [7.626, 4.754, 19.328], [8.827, 8.446, 20.24], [6.379, 6.58, 19.019], [3.609, 4.617, 20.856], [4.919, 6.43, 20.528], [6.568, 9.979, 18.938], [4.931, 9.707, 14.709], [7.877, 4.742, 24.607], [2.322, 4.705, 19.299], [5.018, 2.993, 22.601], [2.629, 8.242, 24.609], [-0.123, 9.184, 15.132], [8.872, 6.363, 18.805], [-0.233, 2.99, 22.597], [9.022, 2.99, 24.184], [2.626, 4.742, 24.612], [3.76, 1.254, 20.811], [5.068, 4.741, 24.557], [9.025, 9.991, 24.188], [0.235, 6.747, 16.289], [9.021, 6.49, 24.185], [-0.18, 1.243, 24.556], [7.546, 1.409, 19.212], [1.185, 4.742, 23.084], [2.299, 9.993, 22.797], [5.331, 6.253, 17.232], [5.021, 6.491, 22.6], [6.2, 7.516, 12.953], [8.891, 1.307, 20.773], [8.791, 3.127, 18.864], [7.879, 1.244, 24.612], [3.772, 9.992, 24.186], [6.435, 1.242, 23.086], [6.235, 4.786, 20.934], [-0.423, 9.999, 20.502], [-0.255, 6.583, 20.392], [3.506, 2.824, 18.661], [2.296, 2.993, 22.799], [2.299, 6.491, 22.797], [4.851, 2.983, 20.496], [5.069, 1.243, 24.559], [1.185, 1.241, 23.082], [2.483, 8.295, 18.453], [0.77, 8.275, 21.024], [7.547, 9.992, 22.804], [1.187, 8.242, 23.083], [0.962, 1.081, 20.86], [7.878, 8.239, 24.611], [-0.181, 8.243, 24.556], [6.434, 4.742, 23.083], [8.957, 4.794, 20.8], [0.03, 10.269, 17.211], [-0.45, 3.051, 20.498], [1.269, 6.148, 12.946], [3.074, 4.59, 9.963], [1.109, 3.054, 19.244], [0.228, 2.799, 12.777], [6.032, 8.233, 21.0], [5.916, 4.178, 14.016], [2.022, 6.04, 15.821], [4.201, 5.54, 18.718], [7.172, 1.778, 16.958], [2.341, 1.269, 19.398], [4.939, 5.488, 11.587], [3.344, 7.12, 16.912], [9.243, 10.837, 18.535], [6.213, 1.175, 20.867], [1.826, 7.605, 14.309], [-0.031, 2.291, 10.865], [2.131, 10.236, 13.96], [0.834, 9.488, 18.835], [6.658, 8.246, 14.915], [1.289, 2.508, 15.161], [3.744, 7.999, 19.981], [2.655, 2.541, 16.61], [4.158, 2.146, 13.343], [6.783, 4.789, 16.921], [3.077, 5.424, 14.11], [7.025, 7.8, 11.136], [5.966, 0.618, 15.832], [3.899, 10.682, 13.252], [5.384, 6.675, 15.196], [7.674, 8.18, 18.633], [9.157, 8.605, 17.202], [8.626, 3.006, 10.989], [4.946, 5.857, 13.493], [7.402, 3.359, 15.716], [6.298, 3.057, 19.131], [8.418, 7.254, 14.946]]}, "run_times": ["melt and quench of 2 cells with the learned potential PET-MAD, 64 runs (180 atoms): 2,368 to 6,278 s each on 4 vCPUs (AMD EPYC, Intel Xeon).", "r²SCAN relaxation, 126 runs (180 atoms): 95 to 953 s each on 16 vCPUs (AMD EPYC, Intel Xeon).", "HSE06 single point, 4 runs (180 atoms): 495 to 912 s each on 16 vCPUs (AMD EPYC, Intel Xeon)."]}